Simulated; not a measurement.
{"formula": "MgMnSb2S4Br2", "space_group": "C2/m", "property": "altermagnetism and spin splitting", "method": {"name": "r²SCAN+rVV10", "program": "dft", "known_error": "Its classing of a given order agreed with a second analysis for all 137 antiferromagnets in our tests, so it is as sure as the calculated order and structure."}, "notes": ["The values leave out spin–orbit coupling.", "The remaining notes are on the crystal's structure and ground state.", "A non-collinear magnetic order, of which none was calculated, may be lower.", "Without a U, the gap in r²SCAN+rVV10 of a compound with moments on an open d shell can be several times too narrow.", "r²SCAN+rVV10 can choose the wrong magnetic order, or give one to a crystal that really has none."], "values": {"is_altermagnet": false, "largest_spin_moment_within_a_sphere_μB": 4.3}, "structure": {"cell": {"a": 12.587, "b": 3.834, "c": 9.543, "beta": 91.45}, "sites": [["Mg", "2a", 0, 0, 0], ["Mn", "2c", 0, 0, 0.5], ["Sb", "4i", 0.2906, 0, 0.6907], ["S", "4i", 0.0738, 0, 0.2592], ["S", "4i", 0.3609, 0, 0.4495], ["Br", "4i", 0.3668, 0, 0.0669]], "relaxed_in": "r²SCAN+rVV10", "starting_structure": "a calculated one from the Open Quantum Materials Database"}, "ground_state": {"method": "r²SCAN+rVV10", "program": "dft", "energy_above_hull_meV_per_atom": 0, "magnetic_order": "antiferromagnetic"}, "notes_on_the_results": {"notes": ["In the calculated order, spins are parallel out to 3.83 Å, and opposed in all of the Mn–Mn pairs at 6.58 Å and in none at 7.67 Å. The real crystal's pattern can be another.", "It isn't an altermagnet, since a translation takes one spin's atoms to the other's, which makes the two spins' bands the same at every k-point. None of the orders that were searched is one."]}}